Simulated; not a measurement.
{"formula": "RbKTcF6", "space_group": "P-31c", "property": "orbital make-up of the electronic states", "method": {"name": "r²SCAN, with Löwdin's projections of the states", "program": "our DFT code", "known_error": "In our tests on 61 crystals, our DFT code and VASP agreed within 0.05 eV on a centre and 1 point on a share nine times in ten, but another choice of orbitals often changes a share by 10 to 60% of itself, and typically moves a centre by 0.1 eV, or by 0.3 for an early metal's d and 0.7 for a metal's p."}, "notes": ["Our DFT code projects the states on free atoms' orbitals, made orthogonal by Löwdin's method, and our own script averages over energy, so counts and shares are approximate.", "A shell's centre is the mean energy of the middle 80% of its filled states, over all its element's atoms, and its marks are the means around their 10% and 90% points. Its count includes its share of the bonds, so a formally empty shell has one too.", "What a shell has below the lowest energy that is counted, as in the 2s bands of N, O and F, is left out, so its count can be short.", "Energies are from the valence-band top, and states are counted down to −12 eV, or −17 for Rb 4p and K 3p. A shell may have gaps between its marks, so its centre is a mean and needn't be a level. Weight in a distant band can pull a mark far out, and the centre too.", "The shares of the highest filled and the lowest empty state are means over any states that are degenerate with them. Those within 0.3 eV can differ, since a flatter band nearby can outweigh that state.", "The rest of the states lies in shells that aren't named, such as most elements' outer s, or in no orbital, as between the atoms. Most metals' empty p shells aren't projected on, so their neighbours' counts and shares take in part of that weight.", "These states are calculated without spin–orbit coupling, which would split Rb 4p.", "The remaining notes are on the crystal's structure and ground state.", "r²SCAN can choose the wrong magnetic order, or give one to a crystal that really has none."], "caution": "The crystal's structure or ground state is in some doubt; see the notes after the results.", "structure": {"cell": {"a": 6.587, "c": 8.455}, "sites": [["Rb", "2c", "1/3", "2/3", 0.25], ["K", "2b", 0, 0, 0], ["Tc", "2d", "2/3", "1/3", 0.25], ["F", "12i", 0.0951, 0.4164, 0.6209]], "relaxed_in": "r²SCAN", "starting_structure": "a calculated one from the Alexandria database"}, "values": {"filled_shells": {"Rb 4p": {"electrons_per_atom": 6.0, "centre_eV": -9.1, "lower_mark_eV": -9.2, "upper_mark_eV": -8.8}, "K 3p": {"electrons_per_atom": 6.0, "centre_eV": -12.13, "lower_mark_eV": -12.3, "upper_mark_eV": -12.1}, "Tc 4d": {"electrons_per_atom": 4.5, "centre_eV": -3.26, "lower_mark_eV": -6.1, "upper_mark_eV": -0.1}, "F 2p": {"electrons_per_atom": 5.6, "centre_eV": -3.98, "lower_mark_eV": -5.7, "upper_mark_eV": -2.8}}, "shares_within_0.3_eV_of_the_valence_band_top_percent": {"Tc 4d": 64, "F 2p": 34, "the rest": 2}, "shares_within_0.3_eV_of_the_conduction_band_bottom_percent": {"Tc 4d": 81, "F 2p": 17, "the rest": 1}, "shares_of_the_highest_filled_state_percent": {"Tc 4d": 62, "F 2p": 36, "the rest": 1}, "shares_of_the_lowest_empty_state_percent": {"Tc 4d": 82, "F 2p": 16, "the rest": 2}, "other_spins_edge_below_the_valence_band_top_eV": 2.65, "other_spins_edge_above_the_conduction_band_bottom_eV": 1.32, "top_and_bottom_have_opposite_spins": true}, "ground_state": {"method": "r²SCAN", "program": "our DFT code", "energy_above_hull_meV_per_atom": 45, "magnetic_order": "ferromagnetic", "kind_of_order_is_decided_in_this_method": false}, "notes_on_the_results": {"notes": ["The highest energy at which Rb 4p holds most of the states is −9.02 eV, and the next band begins 2.75 eV above that. The highest energy at which K 3p holds most of the states is −12.07 eV, and the next band begins 2.90 eV above that.", "The remaining notes are on the crystal's structure and ground state.", "The magnetic order is undecided, since the lowest states are too close to rank with confidence.", "The gap depends on the order: in r²SCAN and on the same k-points, another state, with opposed spins and no net moment, has a gap that is 0.07 eV wider.", "Without a U, the gap in r²SCAN of a compound with moments on an open d shell can be several times too narrow."]}, "run_times": {"this_property": ["Our DFT code, r²SCAN single point with density of states (18 atoms, 75 k-points, 700-point k-mesh for the density of states, spin-polarised): 43 s on 16 vCPUs (Intel Xeon)."]}}